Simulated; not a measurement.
{"defect": "a vacancy of O", "passivant": "N", "place": "5.5 Å into the amorphous HfO₂ from interface 1, amorphous HfO₂ under amorphous SiO₂", "stack": "amorphous HfO₂ on amorphous SiO₂", "series": ["the passivants of one O vacancy (at O189, a vacancy of O) in a stack of amorphous HfO₂ on amorphous SiO₂, by the passivant", "N at the O vacancy of amorphous HfO₂ in a stack of amorphous HfO₂ on amorphous SiO₂, by its depth at interface 1, amorphous HfO₂ under amorphous SiO₂"], "model": "The clean cell has 225 atoms and is 11.0 × 11.0 Å in the plane. It repeats 12 Å of amorphous HfO₂ and 12 Å of amorphous SiO₂, with no vacuum. The periodic stack has 12 Å of amorphous HfO₂ and 12 Å of amorphous SiO₂, with two abrupt interfaces and no hydrogen. Both glasses were melted and quenched together, with walls to keep their cations from mixing, on the learned potential NEP89, and then annealed on the learned potential PET-MAD, while a restraint kept the layers from polarising along the normal. This one was chosen from 12 that r²SCAN relaxed, by their energies, gaps, built-in fields and odd coordinations. r²SCAN aged it by keeping whichever of 441 local disturbances lowered it, and relaxed its atoms and its period at a fixed area. It is one model of many possible local structures.", "method": "Plane-wave PAW DFT in our DFT code, with waves that fade out about a cutoff of 510 eV and end at 561, the one k-point (¼, ¼, ¼) and 0.01 eV of Gaussian smearing. The meta-GGA r²SCAN and the screened hybrid HSE06 each relaxed all the atoms, at a fixed lattice. The learned potential PET-MAD, which knows no charge, relaxed 36 starts of the bare defect and 42 with the passivant, and proposed their forms. Rough neutral single points, and then the relaxed states' orbitals, suggested which charges could be stable with the Fermi level between about -0.2 and 5.8 eV on HSE06's scale below. No charge past ±4 was tried, nor past ±2 in a cell that differs from the clean one only by an O atom or an added H. This case is an exception, as its search went on to +5. r²SCAN relaxed the likeliest forms, and any that were built by rule, with the charge +2, +1, 0 or −1 when bare and +5, +4, +3, +2, +1, 0 or −1 with the passivant. In each charge that the bare defect or the passivated one held, it also relaxed any new form among the lowest two that another learned potential found from those forms and 32 or more distortions. For the bare and the passivated defect that search had two rounds, whose starts and forms are counted together, repeats included. The second had more and other distortions, and handed up to twice as many forms to r²SCAN. In the end, in the model of the images, one Gaussian and its dipole were replaced, unless that gave a lower energy, by three Gaussian charges of either sign, at the defect's centre and 4 Å above and below it, which add up to its own and are fitted to the far atoms' potential. The forms were then ranked again. HSE06 relaxed the lowest of them, and further starts. Each charge's lowest state was then solved again with a free spin and a search for lower electronic states. A charge counts only if it stays at the defect, and its periodic images are removed by this study's own solution of Komsa and Pasquarello's model for layered dielectrics. The single points are only of the charges that HSE06 holds. So small a cell can't show a shallow level. A layer's band edges are calculated apart, in the same functional on a k-mesh, and lined up by the potential at its inner atoms. They are the bulk material's, and lack a thin layer's confinement, though a monolayer's are those of the lone sheet. A crystal's have r²SCAN's shift from spin–orbit coupling, which nothing else has, and a glass's lie in the tails of its bands. No energy has vibrations or temperature.", "known_errors": "Against 10 measured activation energies of H₂'s reaction with dangling bonds and of the H's loss, with zero-point terms, HSE06 was 0.35 eV off on average (16% of their size). That missed our marks, but beat predicting no change between like cases. The others' mean misses were: HISS 0.36 eV (17%), r²SCAN 0.39 eV (18%). At the Si and Ge of a channel, its barriers counted from H₂ in the gas were on average 0.33 eV too low (21%), and its energies to free an H atom 0.48 eV too high (18%). Some of the measured barriers count from H₂ dissolved in the oxide, which could move that first error by 0.1 eV (6%) either way. Those are all in Si, SiGe, SiC or SiO₂, and no other material's, passivant's or step's energy was checked. r²SCAN's anharmonic X–H stretches were on average 2.6% from 12 measured ones, some of them on free surfaces. That failed our check, as it did no better between like cases than predicting no change. Against 10 measured levels of dangling bonds at Si and SiC under SiO₂, HSE06 was 0.58 eV off on average (28% of the gap). That failed our check, as it did no better between like cases than predicting no change. On Si its +1/0 levels were on average 0.31 eV too low (28%), and its 0/−1 levels 0.13 eV too high (12%). On SiC those of a C adatom over a second-layer C, which may not be the measured centre, were 2.01 eV too high (62%). Against 46 measured levels of main-group defects in bulk crystals, placed in the middle of such stacks' channels, HSE06 gave a value for 43, and was 0.13 eV off on average (7% of the gap). That missed our marks, but beat predicting no change between like cases. Against 24 measured levels of transition metals placed likewise, HSE06 was 0.18 eV off on average (13% of the gap). That passed our check. Against 9 measured levels in insulators, which are less surely assigned, HSE06 gave a value for 7, and was 0.54 eV off on average (8% of the insulator's calculated gap), mostly too low. That missed our marks, but beat predicting no change between like cases. Against 36 measured valence offsets at insulators, HSE06 was 0.73 eV off on average (36% of their size), mostly too low. That missed our marks, but beat predicting no change between like cases. HSE06's isotropic hyperfine couplings were a median of 22% from 9 measured ones. That missed our marks, but beat predicting no change between like cases. This stack's HSE06 barrier for holes from amorphous HfO₂ into amorphous SiO₂, as a mean over its interfaces, is 0.37 eV (36%) under the median of 2 laboratories' measurements. A 4×4 k-mesh moved r²SCAN's formation energies of seven defects by up to 0.03 eV (about 1%) in a stack on Si that is 12 Å wide, and a Si vacancy's by 0.18 eV (about 5%) in one of 11 Å. The search for forms had one round unless the method says two, and it can miss a lower one, above all in a glass. After one round, a harder search put some charge over 0.1 eV lower in r²SCAN in 18 of 70 random defects, by 0.55 eV on average (19% of those formation energies) and up to 1.3. After two, a third round did so in 8 of 50 others, by 0.47 eV on average (23% of those formation energies) and up to 1.0. A state with fewer than two unpaired electrons had our DFT code's light search for lower electronic states, and its standard one lowered none of 180 such states. In 139 defects, VASP's r²SCAN levels on the same structures differed by 0.02 eV on average (0.8% of the first layer's HSE06 gap). In 73 cases drawn at random, a wider search from another seed found a passivated form over 0.1 eV lower in r²SCAN for 21, by up to 3.44 eV (74% of its binding energy). In 69 cases, VASP's r²SCAN binding energy on the same structures differed by 0.03 eV on average (0.5%).", "notes": ["In HSE06's charge +5 the passivant has left the vacancy's neighbours, and bonds only to O224 and O219. The vacancy has itself moved or spread, so that charge's energies and levels include a rearrangement, which the bare defect's may lack. ", "In HSE06's charge +4 the passivated vacancy has moved or spread, by the test that the bare one has. Such a charge's energies and levels include that rearrangement.", "Bare: No vacancy was annealed. An ionic glass can close up around an ionised one, so charge +2 may reach lower forms, which would raise its levels. In two bulk cells of amorphous IGZO, anneals gained 0.5 to 0.9 eV, though much of that may have been the glass's own ageing.", "With the passivant: In HSE06 these atoms have left their sites in the clean stack, by up to 1.8 Å: in charge +5 and +4, Hf7 and O224; in charge +3 and +2, O181. The energies and levels of such a charge include that rearrangement.", "With the passivant: In HSE06's charge +5 and +4 the stack has rebonded well beyond the defect, and an atom over 5 Å away has moved by over 1 Å. Its energy and levels include that rearrangement.", "With the passivant: In HSE06 the far atoms' potential fits the model of charge +5 poorly, so its correction is less sure."], "conventions": "Edges, levels and orbitals count from each functional's own valence edge of amorphous HfO₂, where that layer comes nearest to the bare defect. A built-in field makes that edge vary with depth, which moves any energy that changes the charge. A binding energy is what it takes to remove the passivant, and a reaction energy is negative where passivation gives energy off. An energy at an edge or at mid-gap has the Fermi level there in amorphous HfO₂, and each defect in its lowest held charge. Atoms keep their numbers in the clean stack, added ones follow those, and z runs across the layers. Each near atom is at its periodic image nearest the defect, so a bond may cross the cell's edge. An IAO charge is an atom's charge in our DFT code's intrinsic atomic orbitals.", "band_edges_eV": {"HSE06": {"amorphous HfO₂": {"valence": 0.0, "conduction": 5.55}, "amorphous SiO₂": {"valence": -0.74, "conduction": 6.73}}, "HISS": {"amorphous HfO₂": {"valence": 0.0, "conduction": 6.36}, "amorphous SiO₂": {"valence": -0.85, "conduction": 7.69}}, "TASK": {"amorphous HfO₂": {"valence": 0.0, "conduction": 5.32}, "amorphous SiO₂": {"valence": -0.75, "conduction": 7.74}}, "r²SCAN": {"amorphous HfO₂": {"valence": 0.0, "conduction": 4.44}, "amorphous SiO₂": {"valence": -0.66, "conduction": 5.7}}}, "binding_energy_eV": {"against a free N atom": {"with both in charge +2": {"HSE06": 2.06, "HISS": 1.85, "r²SCAN": 2.03}, "with both in charge +1": {"HSE06": 3.47, "HISS": 3.3, "r²SCAN": 3.48}, "with both in charge 0": {"HSE06": 5.87, "HISS": 5.93, "r²SCAN": 6.05}, "at the valence edge": {"HSE06": 7.33, "HISS": 8.56, "r²SCAN": 5.07}, "at mid-gap": {"HSE06": 3.82, "HISS": 3.18, "r²SCAN": 4.63}, "at the conduction edge": {"HSE06": 9.03, "HISS": 9.18, "r²SCAN": 8.85}}}, "reaction_energy_at_mid-gap_eV": {"exchanging atoms with N₂ molecules": {"HSE06": 1.08, "HISS": 1.51, "r²SCAN": 0.16}, "from NH₃, giving off 3/2 H₂": {"HSE06": 2.2, "HISS": 2.73, "r²SCAN": 1.15}}, "effect on the gap of amorphous HfO₂": {"bare, it has a deep level in the gap; with the passivant, it has a deep level in the gap, but in charge +5 the passivant has left the vacancy, though the search didn't reach charge +7, which may be lower": ["HSE06", "HISS", "TASK", "r²SCAN"]}, "lowest_held_charges_as_the_Fermi_level_rises_through_that_gap": {"bare": {"HSE06": ["+2", "+1", "0"], "HISS": ["+2", "+1", "0"], "TASK": ["+2", "+1", "0"], "r²SCAN": ["+2", "+1", "0"]}, "passivated": {"HSE06": ["+5", "+4", "+2", "0", "−1"], "HISS": ["+5", "+4", "+2", "0", "−1"], "TASK": ["+5", "+4", "+3", "0", "−1"], "r²SCAN": ["+5", "+4", "0", "−1"]}}, "charge_transition_levels_eV": {"bare": {"+2/+1": {"HSE06": 3.67, "HISS": 4.23, "TASK": 3.19, "r²SCAN": 2.87}, "+1/0": {"HSE06": 4.32, "HISS": 4.95, "TASK": 4.07, "r²SCAN": 3.58}}, "passivated": {"+5/+4": {"HSE06": 1.24, "HISS": 1.63, "TASK": 0.61, "r²SCAN": 0.56}, "+4/+3, which are never the lowest together in HSE06": {"HSE06": 2.12, "HISS": 2.6, "TASK": 1.02, "r²SCAN": 1.3}, "+4/+2": {"HSE06": 2.02, "HISS": 2.54, "TASK": 1.29, "r²SCAN": 1.24}, "+4/0": {"HSE06": 2.05, "HISS": 2.55, "TASK": 1.32, "r²SCAN": 1.23}, "+3/+2, which are never the lowest together in HSE06": {"HSE06": 1.92, "HISS": 2.48, "TASK": 1.56, "r²SCAN": 1.18}, "+2/+1, which are never the lowest together in HSE06": {"HSE06": 2.25, "HISS": 2.79, "TASK": 1.53, "r²SCAN": 1.42}, "+2/0": {"HSE06": 2.09, "HISS": 2.55, "TASK": 1.36, "r²SCAN": 1.21}, "+1/0, which are never the lowest together in HSE06": {"HSE06": 1.92, "HISS": 2.32, "TASK": 1.19, "r²SCAN": 1.0}, "0/−1": {"HSE06": 2.39, "HISS": 3.1, "TASK": 1.66, "r²SCAN": 1.65}}}, "agreement_of_the_functionals": {"spread_of_the_binding_energy_at_mid-gap": "1.45 eV, or 38% of HSE06's binding energy", "all_give_the_reaction_with_the_elements_one_sign": true}, "bare_at_mid-gap_in_HSE06": [{"charge": "+2", "net_spin_moment_mu_B": 0, "atoms": [{"atom": "Hf37", "bonds_angstrom": {"O218": 1.916, "O73": 2.031, "O202": 2.054, "O181": 2.071, "O63": 2.103, "O184": 2.585}, "iao_charge": 1.55, "iao_charge_in_the_clean_stack": 1.55}, {"atom": "Hf33", "bonds_angstrom": {"O107": 2.021, "O195": 2.073, "O219": 2.086, "O106": 2.095, "O77": 2.116, "O215": 2.146}, "iao_charge": 1.52, "iao_charge_in_the_clean_stack": 1.56}, {"atom": "Hf7", "bonds_angstrom": {"O224": 2.0, "O108": 2.017, "O202": 2.021, "O219": 2.078, "O211": 2.195, "O184": 2.224}, "iao_charge": 1.48, "iao_charge_in_the_clean_stack": 1.49}], "distances_across_the_defect_angstrom": {"Hf37–Hf7": 3.24, "Hf33–Hf7": 3.79, "Hf37–Hf33": 4.46}, "largest_move_of_a_host_atom_angstrom": {"within 5 Å": 0.38, "beyond": 0.28}, "localised_orbitals": [{"eV": 4.64, "spin": "both", "filling": 0.0, "share_on_the_near_atoms": 0.82, "largest_shares": {"Hf37": 0.27, "Hf7": 0.17, "O202": 0.06, "O184": 0.06}}], "included_correction_for_periodic_images_eV": 0.11}], "passivated_in_HSE06": [{"charge": "+5", "net_spin_moment_mu_B": 0, "atoms": [{"atom": "N226", "bonds_angstrom": {"O224": 1.232, "O219": 1.265}, "bond_angles_degrees": [110.9], "iao_charge": 0.34}, {"atom": "Hf1", "bonds_angstrom": {"O210": 1.843, "O215": 2.016, "O47": 2.019, "O79": 2.137, "O161": 2.447, "O224": 2.779}, "iao_charge": 1.57, "iao_charge_in_the_clean_stack": 1.58}, {"atom": "O43", "bonds_angstrom": {"Hf19": 2.039, "Hf14": 2.124, "Hf35": 2.158}, "bond_angles_degrees": [96.5, 97.1, 151.7], "iao_charge": -0.78, "iao_charge_in_the_clean_stack": -0.81}, {"atom": "Hf5", "bonds_angstrom": {"O54": 2.029, "O63": 2.057, "O183": 2.082, "O212": 2.183, "O213": 2.184, "O214": 2.244, "O170": 2.499}, "iao_charge": 1.63, "iao_charge_in_the_clean_stack": 1.62}, {"atom": "O218", "bonds_angstrom": {"Hf13": 1.98, "Hf37": 2.101, "Hf7": 2.149}, "bond_angles_degrees": [101.5, 103.3, 153.7], "iao_charge": -0.72, "iao_charge_in_the_clean_stack": -0.69}, {"atom": "Hf7", "bonds_angstrom": {"O202": 2.043, "O184": 2.052, "O108": 2.084, "O89": 2.103, "O92": 2.12, "O218": 2.149}, "iao_charge": 1.51, "iao_charge_in_the_clean_stack": 1.49}, {"atom": "O211", "bonds_angstrom": {"Hf17": 2.094, "Hf26": 2.115, "Hf2": 2.21, "Hf29": 2.405}, "bond_angles_degrees": [86.6, 97.0, 102.1, 105.5, 125.5, 126.3], "iao_charge": -0.78, "iao_charge_in_the_clean_stack": -0.8}, {"atom": "O219", "bonds_angstrom": {"N226": 1.265, "Hf17": 2.234, "Hf33": 2.289}, "bond_angles_degrees": [100.5, 123.6, 127.6], "iao_charge": -0.36, "iao_charge_in_the_clean_stack": -0.73}], "new_bonds_angstrom": {"Hf1–O161": 2.45, "Hf7–O89": 2.1, "Hf7–O92": 2.12, "Hf7–O218": 2.15, "Hf9–O100": 2.37, "Hf12–O74": 2.4, "Hf13–O70": 2.1, "Hf14–O50": 2.44, "Hf15–O115": 2.36, "Hf16–O65": 2.38, "Hf22–O216": 2.41, "Hf23–O58": 2.48, "Hf27–O105": 2.36, "Hf29–O211": 2.41, "Hf33–O224": 2.39, "Hf35–O184": 2.15, "Hf37–O186": 2.45, "O219–N226": 1.26, "O224–N226": 1.23}, "broken_bonds_angstrom": {"Hf1–O43": 3.22, "Hf5–O218": 3.35, "Hf7–O211": 3.44, "Hf7–O219": 3.71, "Hf7–O224": 3.62, "Hf9–O204": 3.64, "Hf11–O65": 3.55, "Hf12–O194": 3.48, "Hf13–O184": 3.71, "Hf15–O63": 3.34, "Hf27–O70": 3.05, "Hf31–O89": 3.29, "Hf32–O54": 3.29, "Hf35–O224": 3.67}, "largest_move_of_a_host_atom_angstrom": {"within 5 Å": 1.81, "beyond": 1.31}, "localised_orbitals": [{"eV": 2.61, "spin": "both", "filling": 0.0, "share_on_the_near_atoms": 0.96, "largest_shares": {"N226": 0.47, "O224": 0.23, "O219": 0.16}}], "included_correction_for_periodic_images_eV": 1.07}, {"charge": "+4", "net_spin_moment_mu_B": 1, "atoms": [{"atom": "N226", "bonds_angstrom": {"O224": 1.305, "O219": 1.38, "Hf37": 2.511}, "bond_angles_degrees": [108.3, 110.9, 129.9], "iao_charge": 0.09}, {"atom": "Hf1", "bonds_angstrom": {"O210": 1.867, "O215": 2.02, "O47": 2.036, "O79": 2.056, "O224": 2.459}, "iao_charge": 1.59, "iao_charge_in_the_clean_stack": 1.58}, {"atom": "O43", "bonds_angstrom": {"Hf19": 2.056, "Hf14": 2.162, "Hf35": 2.168}, "bond_angles_degrees": [95.2, 96.0, 154.9], "iao_charge": -0.79, "iao_charge_in_the_clean_stack": -0.81}, {"atom": "Hf5", "bonds_angstrom": {"O63": 2.046, "O54": 2.054, "O183": 2.061, "O212": 2.186, "O213": 2.218, "O214": 2.254, "O170": 2.494}, "iao_charge": 1.64, "iao_charge_in_the_clean_stack": 1.62}, {"atom": "O218", "bonds_angstrom": {"Hf13": 1.985, "Hf37": 2.104, "Hf7": 2.122}, "bond_angles_degrees": [99.2, 103.3, 156.6], "iao_charge": -0.71, "iao_charge_in_the_clean_stack": -0.69}, {"atom": "Hf7", "bonds_angstrom": {"O202": 2.034, "O108": 2.057, "O184": 2.069, "O89": 2.111, "O218": 2.122, "O92": 2.134}, "iao_charge": 1.51, "iao_charge_in_the_clean_stack": 1.49}, {"atom": "O211", "bonds_angstrom": {"Hf17": 2.114, "Hf26": 2.123, "Hf2": 2.201, "Hf29": 2.33}, "bond_angles_degrees": [87.8, 100.3, 102.8, 104.3, 125.2, 125.7], "iao_charge": -0.77, "iao_charge_in_the_clean_stack": -0.8}, {"atom": "O219", "bonds_angstrom": {"N226": 1.38, "Hf33": 2.213, "Hf17": 2.222}, "bond_angles_degrees": [88.3, 119.6, 149.3], "iao_charge": -0.49, "iao_charge_in_the_clean_stack": -0.73}], "new_bonds_angstrom": {"Hf7–O89": 2.11, "Hf7–O92": 2.13, "Hf7–O218": 2.12, "Hf9–O100": 2.36, "Hf12–O74": 2.41, "Hf13–O70": 2.11, "Hf14–O50": 2.44, "Hf15–O115": 2.42, "Hf16–O65": 2.36, "Hf22–O216": 2.47, "Hf23–O58": 2.67, "Hf27–O105": 2.4, "Hf29–O211": 2.33, "Hf33–O224": 2.35, "Hf35–O184": 2.13, "Hf37–O186": 2.43, "Hf37–N226": 2.51, "O219–N226": 1.38, "O224–N226": 1.3}, "broken_bonds_angstrom": {"Hf1–O43": 3.02, "Hf5–O218": 3.34, "Hf7–O211": 3.42, "Hf7–O219": 3.62, "Hf7–O224": 3.74, "Hf9–O204": 3.62, "Hf11–O65": 3.56, "Hf12–O194": 3.5, "Hf13–O184": 3.63, "Hf15–O63": 3.29, "Hf27–O70": 3.06, "Hf30–O84": 2.85, "Hf31–O89": 3.26, "Hf32–O54": 3.09, "Hf35–O224": 3.75}, "largest_move_of_a_host_atom_angstrom": {"within 5 Å": 1.81, "beyond": 1.29}, "hirshfeld_spins": {"N226": 0.51, "O224": 0.23, "O219": 0.13}, "hyperfine_couplings_MHz": [{"atom": "N226", "isotope": "N-14", "isotropic": 37.4, "principal_values": [1.6, 3.2, 107.6]}, {"atom": "O224", "isotope": "O-17", "isotropic": -23.2, "principal_values": [-105.6, 16.7, 19.3]}, {"atom": "O219", "isotope": "O-17", "isotropic": -15.9, "principal_values": [-62.6, 6.4, 8.5]}, {"atom": "Hf37", "isotope": "Hf-177", "isotropic": 25.0, "principal_values": [23.3, 23.6, 28.3]}], "localised_orbitals": [{"eV": 0.34, "spin": "up", "filling": 1.0, "share_on_the_near_atoms": 0.94, "largest_shares": {"N226": 0.41, "O224": 0.24, "O219": 0.17}}, {"eV": 3.41, "spin": "down", "filling": 0.0, "share_on_the_near_atoms": 0.92, "largest_shares": {"N226": 0.42, "O224": 0.18, "O219": 0.11, "Hf37": 0.07}}], "included_correction_for_periodic_images_eV": 0.4}, {"charge": "+3", "net_spin_moment_mu_B": 2, "atoms": [{"atom": "N226", "bonds_angstrom": {"O181": 1.218, "Hf37": 2.329, "Hf7": 2.348, "Hf33": 2.539}, "bond_angles_degrees": [76.2, 86.1, 96.7, 115.2, 119.9, 142.8], "iao_charge": -0.18}, {"atom": "O181", "bonds_angstrom": {"N226": 1.218, "Hf37": 2.356}, "bond_angles_degrees": [73.7], "iao_charge": -0.15, "iao_charge_in_the_clean_stack": -0.73}, {"atom": "Hf11", "bonds_angstrom": {"O84": 2.011, "O194": 2.025, "O163": 2.074, "O204": 2.182, "O69": 2.23, "O65": 2.392}, "iao_charge": 1.63, "iao_charge_in_the_clean_stack": 1.6}, {"atom": "Hf18", "bonds_angstrom": {"O84": 2.009, "O73": 2.057, "O86": 2.087, "O119": 2.096, "O171": 2.148, "O55": 2.191}, "iao_charge": 1.61, "iao_charge_in_the_clean_stack": 1.58}, {"atom": "Hf27", "bonds_angstrom": {"O157": 1.918, "O81": 2.006, "O223": 2.049, "O178": 2.159, "O99": 2.31}, "iao_charge": 1.67, "iao_charge_in_the_clean_stack": 1.65}, {"atom": "O70", "bonds_angstrom": {"Hf12": 2.041, "Hf4": 2.139, "Hf13": 2.279}, "bond_angles_degrees": [99.9, 102.3, 143.5], "iao_charge": -0.81, "iao_charge_in_the_clean_stack": -0.83}, {"atom": "Hf30", "bonds_angstrom": {"O97": 2.011, "O86": 2.049, "O64": 2.051, "O109": 2.089, "O101": 2.11, "O82": 2.171}, "iao_charge": 1.54, "iao_charge_in_the_clean_stack": 1.56}, {"atom": "O84", "bonds_angstrom": {"Hf18": 2.009, "Hf11": 2.011, "Hf39": 2.487}, "bond_angles_degrees": [100.1, 122.2, 136.2], "iao_charge": -0.78, "iao_charge_in_the_clean_stack": -0.79}], "new_bonds_angstrom": {"Hf7–N226": 2.35, "Hf13–O70": 2.28, "Hf22–O216": 2.22, "Hf33–N226": 2.54, "Hf37–O186": 2.29, "Hf37–N226": 2.33, "O181–N226": 1.22}, "broken_bonds_angstrom": {"Hf11–O181": 3.22, "Hf18–O181": 3.34, "Hf27–O70": 3.24, "Hf30–O84": 3.2, "Hf31–O85": 2.95}, "largest_move_of_a_host_atom_angstrom": {"within 5 Å": 1.59, "beyond": 0.8}, "hirshfeld_spins": {"N226": 0.87, "O181": 0.73}, "hyperfine_couplings_MHz": [{"atom": "O181", "isotope": "O-17", "isotropic": -36.4, "principal_values": [-85.6, -57.6, 34.0]}, {"atom": "N226", "isotope": "N-14", "isotropic": 16.5, "principal_values": [-11.0, 26.1, 34.4]}, {"atom": "Hf7", "isotope": "Hf-177", "isotropic": 26.8, "principal_values": [23.0, 23.2, 34.1]}, {"atom": "Hf37", "isotope": "Hf-177", "isotropic": -9.8, "principal_values": [-13.5, -12.6, -3.4]}], "localised_orbitals": [{"eV": -0.24, "spin": "up", "filling": 1.0, "share_on_the_near_atoms": 0.87, "largest_shares": {"N226": 0.34, "O181": 0.26, "O119": 0.1}}, {"eV": 0.23, "spin": "up", "filling": 1.0, "share_on_the_near_atoms": 0.92, "largest_shares": {"N226": 0.41, "O181": 0.3, "O107": 0.07}}, {"eV": 3.05, "spin": "down", "filling": 0.0, "share_on_the_near_atoms": 0.94, "largest_shares": {"N226": 0.39, "O181": 0.28, "Hf37": 0.1}}, {"eV": 3.8, "spin": "down", "filling": 0.0, "share_on_the_near_atoms": 0.93, "largest_shares": {"N226": 0.39, "O181": 0.31, "Hf7": 0.07}}], "included_correction_for_periodic_images_eV": 0.21}, {"charge": "+2", "net_spin_moment_mu_B": 1, "atoms": [{"atom": "N226", "bonds_angstrom": {"O181": 1.302, "Hf37": 2.151, "Hf7": 2.262, "Hf33": 2.264}, "bond_angles_degrees": [71.4, 87.6, 101.2, 116.8, 127.4, 139.2], "iao_charge": -0.35}, {"atom": "O181", "bonds_angstrom": {"N226": 1.302, "Hf37": 2.129}, "bond_angles_degrees": [73.2], "iao_charge": -0.29, "iao_charge_in_the_clean_stack": -0.73}, {"atom": "Hf11", "bonds_angstrom": {"O84": 2.003, "O194": 2.023, "O163": 2.066, "O204": 2.187, "O69": 2.225, "O65": 2.417}, "iao_charge": 1.63, "iao_charge_in_the_clean_stack": 1.6}, {"atom": "Hf18", "bonds_angstrom": {"O84": 2.009, "O73": 2.049, "O119": 2.081, "O86": 2.1, "O171": 2.145, "O55": 2.189}, "iao_charge": 1.61, "iao_charge_in_the_clean_stack": 1.58}, {"atom": "Hf27", "bonds_angstrom": {"O157": 1.928, "O81": 2.004, "O223": 2.059, "O178": 2.169, "O99": 2.287, "O105": 2.695}, "iao_charge": 1.66, "iao_charge_in_the_clean_stack": 1.65}, {"atom": "O70", "bonds_angstrom": {"Hf12": 2.042, "Hf4": 2.129, "Hf13": 2.27}, "bond_angles_degrees": [99.9, 102.8, 143.8], "iao_charge": -0.81, "iao_charge_in_the_clean_stack": -0.83}, {"atom": "Hf30", "bonds_angstrom": {"O97": 2.022, "O86": 2.047, "O64": 2.051, "O109": 2.094, "O101": 2.107, "O82": 2.173}, "iao_charge": 1.54, "iao_charge_in_the_clean_stack": 1.56}, {"atom": "O84", "bonds_angstrom": {"Hf11": 2.003, "Hf18": 2.009, "Hf39": 2.497}, "bond_angles_degrees": [100.4, 123.0, 135.1], "iao_charge": -0.78, "iao_charge_in_the_clean_stack": -0.79}], "new_bonds_angstrom": {"Hf7–N226": 2.26, "Hf13–O70": 2.27, "Hf22–O216": 2.26, "Hf27–O105": 2.7, "Hf33–N226": 2.26, "Hf37–O186": 2.45, "Hf37–N226": 2.15, "O181–N226": 1.3}, "broken_bonds_angstrom": {"Hf11–O181": 3.3, "Hf18–O181": 3.32, "Hf27–O70": 3.28, "Hf30–O84": 3.22, "Hf31–O85": 2.99}, "largest_move_of_a_host_atom_angstrom": {"within 5 Å": 1.66, "beyond": 0.81}, "hirshfeld_spins": {"O181": 0.42, "N226": 0.39}, "hyperfine_couplings_MHz": [{"atom": "O181", "isotope": "O-17", "isotropic": -42.9, "principal_values": [-201.8, 33.7, 39.3]}, {"atom": "Hf7", "isotope": "Hf-177", "isotropic": 76.3, "principal_values": [69.4, 69.8, 89.7]}, {"atom": "N226", "isotope": "N-14", "isotropic": 13.4, "principal_values": [-10.9, -9.2, 60.4]}, {"atom": "O107", "isotope": "O-17", "isotropic": -11.6, "principal_values": [-20.7, -7.1, -7.0]}], "localised_orbitals": [{"eV": 0.6, "spin": "up", "filling": 1.0, "share_on_the_near_atoms": 0.93, "largest_shares": {"N226": 0.35, "O181": 0.32, "O119": 0.06, "Hf37": 0.05}}, {"eV": 0.73, "spin": "up", "filling": 1.0, "share_on_the_near_atoms": 0.94, "largest_shares": {"N226": 0.43, "O181": 0.28}}, {"eV": 0.94, "spin": "down", "filling": 1.0, "share_on_the_near_atoms": 0.94, "largest_shares": {"N226": 0.38, "O181": 0.3, "Hf37": 0.09}}, {"eV": 3.84, "spin": "down", "filling": 0.0, "share_on_the_near_atoms": 0.93, "largest_shares": {"O181": 0.36, "N226": 0.35, "Hf7": 0.07}}], "included_correction_for_periodic_images_eV": 0.08}, {"charge": "+1", "net_spin_moment_mu_B": 0, "atoms": [{"atom": "N226", "bonds_angstrom": {"O219": 1.521, "Hf33": 2.115, "Hf7": 2.17, "Hf37": 2.193}, "bond_angles_degrees": [67.1, 73.6, 91.0, 124.8, 129.0, 139.0], "iao_charge": -0.55}], "new_bonds_angstrom": {"Hf7–N226": 2.17, "Hf33–N226": 2.12, "Hf37–N226": 2.19, "O219–N226": 1.52}, "largest_move_of_a_host_atom_angstrom": {"within 5 Å": 0.57, "beyond": 0.15}, "localised_orbitals": [{"eV": -0.14, "spin": "both", "filling": 1.0, "share_on_the_near_atoms": 0.62, "largest_shares": {"N226": 0.24, "O107": 0.14, "O219": 0.08, "O97": 0.06}}, {"eV": 0.66, "spin": "both", "filling": 1.0, "share_on_the_near_atoms": 0.9, "largest_shares": {"N226": 0.52, "O219": 0.17}}], "included_correction_for_periodic_images_eV": 0.03}, {"charge": "0", "net_spin_moment_mu_B": 1, "atoms": [{"atom": "N226", "bonds_angstrom": {"Hf37": 2.104, "Hf7": 2.144, "Hf33": 2.154}, "bond_angles_degrees": [94.1, 103.9, 138.0], "iao_charge": -0.63}], "new_bonds_angstrom": {"Hf7–N226": 2.14, "Hf33–N226": 2.15, "Hf37–N226": 2.1}, "largest_move_of_a_host_atom_angstrom": {"within 5 Å": 0.09, "beyond": 0.03}, "hirshfeld_spins": {"N226": 0.74}, "hyperfine_couplings_MHz": [{"atom": "N226", "isotope": "N-14", "isotropic": 28.5, "principal_values": [-8.8, -8.5, 102.7]}, {"atom": "O219", "isotope": "O-17", "isotropic": -18.4, "principal_values": [-36.5, -9.5, -9.3]}, {"atom": "Hf37", "isotope": "Hf-177", "isotropic": -20.6, "principal_values": [-22.8, -21.6, -17.3]}, {"atom": "Hf33", "isotope": "Hf-177", "isotropic": -14.9, "principal_values": [-17.5, -15.7, -11.5]}], "localised_orbitals": [{"eV": -0.11, "spin": "up", "filling": 1.0, "share_on_the_near_atoms": 0.73, "largest_shares": {"N226": 0.4, "O219": 0.11}}, {"eV": 0.07, "spin": "down", "filling": 1.0, "share_on_the_near_atoms": 0.75, "largest_shares": {"N226": 0.39}}, {"eV": 0.35, "spin": "up", "filling": 1.0, "share_on_the_near_atoms": 0.83, "largest_shares": {"N226": 0.47, "O107": 0.14}}, {"eV": 0.69, "spin": "down", "filling": 1.0, "share_on_the_near_atoms": 0.88, "largest_shares": {"N226": 0.55, "O107": 0.1}}, {"eV": 3.56, "spin": "down", "filling": 0.0, "share_on_the_near_atoms": 0.93, "largest_shares": {"N226": 0.64}}], "included_correction_for_periodic_images_eV": 0.0}, {"charge": "−1", "net_spin_moment_mu_B": 0, "atoms": [{"atom": "N226", "bonds_angstrom": {"Hf37": 2.002, "Hf33": 2.005, "Hf7": 2.043}, "bond_angles_degrees": [96.8, 102.8, 136.7], "iao_charge": -0.82}], "new_bonds_angstrom": {"Hf7–N226": 2.04, "Hf33–N226": 2.0, "Hf37–N226": 2.0}, "largest_move_of_a_host_atom_angstrom": {"within 5 Å": 0.11, "beyond": 0.06}, "localised_orbitals": [{"eV": 0.27, "spin": "both", "filling": 1.0, "share_on_the_near_atoms": 0.77, "largest_shares": {"N226": 0.42}}, {"eV": 0.88, "spin": "both", "filling": 1.0, "share_on_the_near_atoms": 0.88, "largest_shares": {"N226": 0.53, "O107": 0.1}}, {"eV": 1.36, "spin": "both", "filling": 1.0, "share_on_the_near_atoms": 0.93, "largest_shares": {"N226": 0.62}}], "included_correction_for_periodic_images_eV": 0.03, "near_atoms_angstrom": {"N226": [0.02, 0.0, -0.02], "Hf33": [-0.5, 1.27, 1.44], "Hf37": [-0.66, -0.47, -1.85], "Hf7": [1.84, 0.72, -0.62], "O219": [1.13, 2.25, 0.46], "O202": [0.91, 1.01, -2.39], "O107": [-2.46, 0.96, 0.83], "O224": [2.57, -0.33, 1.04], "O184": [2.08, -1.56, -1.42], "O181": [-1.18, -2.43, -1.32], "O73": [-2.66, -0.42, -1.51], "O77": [-1.23, -0.19, 2.88], "O119": [-2.22, -1.88, 1.17], "O215": [1.13, 1.44, 2.92], "O186": [-1.95, 2.07, -2.1], "O106": [-1.38, 3.26, 0.88], "O218": [0.27, -1.42, -3.4]}}], "higher_forms_with_the_passivant": {"charge +5": {"r²SCAN": [{"eV_higher": 0.05, "net_spin_moment_mu_B": 0, "new_bonds_angstrom": {"Hf1–O161": 2.77, "Hf7–O89": 2.1, "Hf7–O92": 2.1, "Hf7–O218": 2.15, "Hf9–O100": 2.36, "Hf12–O74": 2.37, "Hf13–O70": 2.1, "Hf14–O50": 2.45, "Hf15–O115": 2.4, "Hf16–O65": 2.37, "Hf22–O216": 2.45, "Hf23–O58": 2.54, "Hf27–O105": 2.38, "Hf29–O211": 2.38, "Hf33–O224": 2.46, "Hf35–O184": 2.16, "Hf37–O186": 2.51, "Hf37–N226": 2.44, "O219–N226": 1.3, "O224–N226": 1.23}, "broken_bonds_angstrom": {"Hf1–O43": 3.07, "Hf1–O224": 2.94, "Hf5–O218": 3.31, "Hf7–O211": 3.46, "Hf7–O219": 3.72, "Hf7–O224": 3.84, "Hf9–O204": 3.61, "Hf11–O65": 3.52, "Hf12–O194": 3.52, "Hf13–O184": 3.73, "Hf15–O63": 3.34, "Hf22–O102": 3.27, "Hf27–O70": 3.01, "Hf31–O89": 3.23, "Hf32–O54": 3.26, "Hf35–O224": 3.92, "Hf37–O184": 3.79}}]}, "charge +4": {"r²SCAN": [{"eV_higher": 0.7, "net_spin_moment_mu_B": 1, "new_bonds_angstrom": {"Hf7–O89": 2.07, "Hf7–O92": 2.08, "Hf7–O183": 2.49, "Hf13–O70": 2.07, "Hf27–O105": 2.83, "Hf29–O211": 2.53, "Hf37–N226": 2.71, "O219–N226": 1.41, "O224–N226": 1.31}, "broken_bonds_angstrom": {"Hf7–O211": 3.31, "Hf7–O219": 3.9, "Hf7–O224": 3.49, "Hf27–O70": 3.03, "Hf31–O89": 3.01}}, {"eV_higher": 3.57, "net_spin_moment_mu_B": 1, "new_bonds_angstrom": {"Hf13–O70": 2.23, "Hf22–O216": 2.52, "Hf27–O105": 2.69, "Hf33–N226": 2.18, "Hf37–N226": 2.3, "O80–O107": 1.49, "O219–N226": 1.37}, "broken_bonds_angstrom": {"Hf27–O70": 3.0, "Hf31–O89": 3.04}}]}, "charge +3": {"HSE06": [{"eV_higher": 0.16, "net_spin_moment_mu_B": 0, "new_bonds_angstrom": {"Hf7–O89": 2.15, "Hf7–O92": 2.32, "Hf7–O218": 2.1, "Hf7–N226": 2.4, "Hf9–O100": 2.36, "Hf12–O74": 2.45, "Hf13–O70": 2.14, "Hf14–O50": 2.42, "Hf15–O115": 2.44, "Hf16–O65": 2.32, "Hf22–O216": 2.44, "Hf27–O105": 2.4, "Hf29–O211": 2.33, "Hf33–O224": 2.26, "Hf35–O184": 2.11, "Hf37–O186": 2.37, "Hf37–N226": 2.44, "O219–N226": 1.47, "O224–N226": 1.41}, "broken_bonds_angstrom": {"Hf1–O43": 2.95, "Hf5–O218": 3.37, "Hf7–O211": 3.31, "Hf7–O219": 3.28, "Hf7–O224": 3.39, "Hf9–O204": 3.61, "Hf11–O65": 3.59, "Hf12–O194": 3.41, "Hf13–O184": 3.56, "Hf15–O63": 3.24, "Hf27–O70": 3.08, "Hf31–O89": 3.35, "Hf35–O224": 3.65}}], "r²SCAN": [{"eV_higher": 0.2, "net_spin_moment_mu_B": 0, "new_bonds_angstrom": {"Hf7–O89": 2.15, "Hf7–O92": 2.3, "Hf7–O218": 2.11, "Hf7–N226": 2.41, "Hf9–O100": 2.35, "Hf12–O74": 2.44, "Hf13–O70": 2.14, "Hf14–O50": 2.41, "Hf15–O115": 2.44, "Hf16–O65": 2.31, "Hf22–O216": 2.4, "Hf27–O105": 2.41, "Hf29–O211": 2.33, "Hf33–O224": 2.28, "Hf35–O184": 2.12, "Hf37–O186": 2.37, "Hf37–N226": 2.43, "O219–N226": 1.5, "O224–N226": 1.42}, "broken_bonds_angstrom": {"Hf1–O43": 2.92, "Hf5–O218": 3.36, "Hf7–O211": 3.31, "Hf7–O219": 3.3, "Hf7–O224": 3.41, "Hf9–O204": 3.61, "Hf11–O65": 3.59, "Hf12–O194": 3.4, "Hf13–O184": 3.56, "Hf15–O63": 3.26, "Hf22–O102": 3.33, "Hf27–O70": 3.07, "Hf31–O89": 3.34, "Hf35–O224": 3.63, "Hf37–O184": 3.97}}, {"eV_higher": 0.54, "net_spin_moment_mu_B": 2, "new_bonds_angstrom": {"Hf7–O89": 2.07, "Hf7–O92": 2.09, "Hf7–O183": 2.52, "Hf13–O70": 2.08, "Hf27–O105": 2.81, "Hf29–O211": 2.5, "Hf33–N226": 2.58, "Hf37–N226": 2.46, "O224–N226": 1.25}, "broken_bonds_angstrom": {"Hf7–O211": 3.3, "Hf7–O219": 4.1, "Hf7–O224": 3.61, "Hf27–O70": 3.05, "Hf31–O89": 3.02, "Hf35–O224": 2.96}}, {"eV_higher": 0.59, "net_spin_moment_mu_B": 2, "new_bonds_angstrom": {"Hf1–N226": 2.53, "Hf7–O89": 2.07, "Hf7–O92": 2.09, "Hf7–O183": 2.53, "Hf13–O70": 2.08, "Hf27–O105": 2.8, "Hf29–O211": 2.51, "Hf33–O224": 2.52, "Hf37–O224": 2.42, "O224–N226": 1.25}, "broken_bonds_angstrom": {"Hf1–O224": 3.54, "Hf7–O211": 3.3, "Hf7–O219": 4.1, "Hf7–O224": 3.7, "Hf27–O70": 3.05, "Hf31–O89": 3.02, "Hf35–O224": 4.16}}, {"eV_higher": 0.72, "net_spin_moment_mu_B": 0, "new_bonds_angstrom": {"Hf7–O89": 2.08, "Hf7–O92": 2.09, "Hf7–O183": 2.51, "Hf7–O218": 2.76, "Hf13–O70": 2.08, "Hf27–O105": 2.79, "Hf29–O211": 2.48, "Hf33–N226": 2.25, "Hf37–N226": 2.57, "O219–N226": 1.53, "O224–N226": 1.41}, "broken_bonds_angstrom": {"Hf7–O211": 3.31, "Hf7–O219": 3.85, "Hf7–O224": 3.46, "Hf27–O70": 3.07, "Hf31–O89": 3.02}}, {"eV_higher": 0.94, "net_spin_moment_mu_B": 0, "new_bonds_angstrom": {"Hf7–O89": 2.24, "Hf7–N226": 2.26, "Hf13–O70": 2.21, "Hf27–O105": 2.82, "Hf37–N226": 2.87, "O219–N226": 1.46, "O224–N226": 1.47}, "broken_bonds_angstrom": {"Hf27–O70": 2.93, "Hf31–O89": 3.49}}, {"eV_higher": 3.0, "net_spin_moment_mu_B": 0, "new_bonds_angstrom": {"Hf7–N226": 2.31, "Hf33–N226": 2.1, "Hf37–N226": 2.21, "O80–O107": 1.49, "O219–N226": 1.55}, "broken_bonds_angstrom": {"Hf28–O89": 2.85}}]}, "charge +2": {"HSE06": [{"eV_higher": 0.18, "net_spin_moment_mu_B": 1, "new_bonds_angstrom": {"Hf13–O70": 2.18, "Hf22–O216": 2.53, "Hf27–O105": 2.59, "Hf33–N226": 2.15, "Hf37–O184": 2.52, "Hf37–N226": 2.3, "O107–N226": 1.38}, "broken_bonds_angstrom": {"Hf27–O70": 3.09, "Hf31–O89": 2.93}}], "r²SCAN": [{"eV_higher": 0.1, "net_spin_moment_mu_B": 1, "new_bonds_angstrom": {"Hf13–O70": 2.2, "Hf22–O216": 2.49, "Hf27–O105": 2.63, "Hf33–N226": 2.15, "Hf37–N226": 2.3, "O107–N226": 1.4}, "broken_bonds_angstrom": {"Hf27–O70": 3.06, "Hf31–O89": 2.88}}, {"eV_higher": 0.24, "net_spin_moment_mu_B": 1, "new_bonds_angstrom": {"Hf7–N226": 2.28, "Hf13–O70": 2.25, "Hf27–O105": 2.75, "Hf33–N226": 2.21, "Hf37–N226": 2.34, "O219–N226": 1.39}, "broken_bonds_angstrom": {"Hf27–O70": 2.97, "Hf31–O89": 3.01}}, {"eV_higher": 0.38, "net_spin_moment_mu_B": 1, "new_bonds_angstrom": {"Hf6–N226": 2.38, "Hf13–O70": 2.17, "Hf22–O216": 2.55, "Hf27–O105": 2.63, "Hf33–N226": 2.24, "Hf37–O107": 2.29, "Hf38–N226": 2.28, "O107–N226": 1.37}, "broken_bonds_angstrom": {"Hf6–O107": 3.27, "Hf27–O70": 3.04, "Hf31–O89": 2.88, "Hf38–O107": 3.17}}, {"eV_higher": 1.12, "net_spin_moment_mu_B": 1, "new_bonds_angstrom": {"Hf7–O89": 2.09, "Hf7–O92": 2.1, "Hf7–O183": 2.46, "Hf7–O218": 2.66, "Hf13–O70": 2.08, "Hf27–O105": 2.75, "Hf29–O211": 2.46, "Hf33–N226": 2.27, "Hf37–N226": 2.22, "O224–N226": 1.35}, "broken_bonds_angstrom": {"Hf7–O211": 3.34, "Hf7–O219": 4.11, "Hf7–O224": 3.67, "Hf27–O70": 3.08, "Hf31–O89": 3.02, "Hf35–O224": 2.94}}, {"eV_higher": 2.52, "net_spin_moment_mu_B": 1, "new_bonds_angstrom": {"Hf7–N226": 2.27, "Hf33–N226": 2.1, "Hf37–N226": 2.13, "O80–O107": 1.5}}, {"eV_higher": 3.29, "net_spin_moment_mu_B": 1, "new_bonds_angstrom": {"Hf7–O89": 2.18, "Hf7–O92": 2.15, "Hf7–O183": 2.3, "Hf7–O218": 2.46, "Hf13–O70": 2.08, "Hf27–O105": 2.7, "Hf29–O211": 2.53, "Hf33–N226": 2.25, "Hf37–N226": 2.49, "O219–N226": 1.5, "O224–N226": 1.42}, "broken_bonds_angstrom": {"Hf7–O211": 3.27, "Hf7–O219": 3.87, "Hf7–O224": 3.59, "Hf13–O184": 2.84, "Hf27–O70": 3.07, "Hf31–O89": 2.92}}]}, "charge +1": {"HSE06": [{"eV_higher": 0.23, "net_spin_moment_mu_B": 2, "new_bonds_angstrom": {"Hf7–N226": 2.41, "Hf33–N226": 2.25, "Hf37–N226": 2.27}}], "r²SCAN": [{"eV_higher": 0.03, "net_spin_moment_mu_B": 2, "new_bonds_angstrom": {"Hf7–N226": 2.4, "Hf33–N226": 2.24, "Hf37–N226": 2.26}}, {"eV_higher": 0.13, "net_spin_moment_mu_B": 0, "new_bonds_angstrom": {"Hf33–N226": 2.04, "Hf37–N226": 2.22, "O107–N226": 1.5}, "broken_bonds_angstrom": {"Hf37–O184": 3.16}}, {"eV_higher": 0.65, "net_spin_moment_mu_B": 0, "new_bonds_angstrom": {"Hf7–N226": 2.14, "Hf13–O70": 2.23, "Hf22–O216": 2.27, "Hf27–O105": 2.57, "Hf33–N226": 2.17, "Hf37–O186": 2.46, "Hf37–N226": 2.12, "O181–N226": 1.47}, "broken_bonds_angstrom": {"Hf11–O65": 3.2, "Hf18–O181": 3.12, "Hf27–O70": 3.31, "Hf30–O84": 3.24, "Hf31–O85": 3.02, "Hf37–O184": 3.22}}, {"eV_higher": 2.37, "net_spin_moment_mu_B": 0, "new_bonds_angstrom": {"Hf7–N226": 2.13, "Hf33–N226": 1.99, "Hf37–N226": 2.03, "O80–O107": 1.5}}]}}, "run_times": ["r²SCAN relaxation in our DFT code, 12 runs (224 to 225 atoms): 72 to 264 s each on 16 vCPUs (AMD EPYC).", "search of the defect's forms with the learned potential PET-MAD, 4 runs (224 to 225 atoms): 166 to 251 s each on 16 vCPUs (AMD EPYC, Intel Xeon).", "r²SCAN single point with a search for lower states in our DFT code, 4 runs (224 to 225 atoms): 203 to 454 s each on 16 vCPUs (AMD EPYC).", "r²SCAN rough single points on the proposed forms in our DFT code, 4 runs (224 to 225 atoms): 117 to 193 s each on 16 vCPUs (AMD EPYC, Intel Xeon, Intel Xeon 6975P-C).", "relaxations with a learned potential, and not DFT, 19 runs (224 to 225 atoms): 7 to 21 s each on one shared H100.", "HSE06 relaxation in our DFT code (225 atoms): 633 s on 16 vCPUs (AMD EPYC).", "HSE06 single point with a search for lower states in our DFT code, 4 runs (224 to 225 atoms): 48 to 54 s each on one H200.", "HSE06 relaxation in our DFT code, 12 runs (224 to 225 atoms): 19 to 45 s each on one H100.", "HSE06 relaxation in our DFT code, 3 runs (224 atoms): 20 to 87 s each on one H200.", "r²SCAN relaxation in our DFT code, 43 runs (225 atoms): 10 to 36 s each on one H100.", "r²SCAN single point with a search for lower states in our DFT code, 12 runs (225 atoms): 14 to 36 s each on one H100.", "HSE06 single point with a search for lower states in our DFT code, 8 runs (225 atoms): 44 to 107 s each on one H100.", "HISS single point with a search for lower states in our DFT code, 4 runs (224 to 225 atoms): 70 to 88 s each on one H200.", "TASK single point with a search for lower states in our DFT code, 3 runs (224 atoms): 20 to 40 s each on one H200.", "TASK single point with a search for lower states in our DFT code (225 atoms): 191 s on 16 vCPUs (AMD EPYC).", "HISS single point with a search for lower states in our DFT code, 7 runs (225 atoms): 58 to 143 s each on one H100.", "TASK single point with a search for lower states in our DFT code, 7 runs (225 atoms): 15 to 27 s each on one H100."]}